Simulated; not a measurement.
{"material": "Os(0001) on TaN-ended TaN(11−21) (ε-TaN structure)", "family": "metal films on conducting carbides and nitrides", "design": {"metal": "Os(0001)", "substrate": "epsilon-TaN(11-21):TaN"}, "interface": "Os(0001) on TaN-ended TaN(11−21) (ε-TaN structure)", "metal_structure": "hcp", "model": "A clean film on a clean face, at 0 K. It is strained to a common cell with at least six of its atoms to a layer, and never to a smaller one or a multiple of that, even where the two lattices match, so it usually meets the face at many different sites. The work of adhesion is the work to part them, or twice the metal's surface energy if that is less. The contact angle follows from it by the Young–Dupré equation.", "method": "r²SCAN+rVV10 with PAW at 450 eV, in the DFT code. The learned potential PET-MAD searched for the face's reconstruction and the film's placing, and DFT relaxed the lowest that it found, with the ceramic's lower half held and the film's outer layers rigid. There is no dipole correction. Each material's crystal and surface energy, and an insulator's band edges, were calculated once beforehand, and aren't among this design's timed runs.", "check_against_measurements": {"summary": "The work of adhesion was compared with published wetting, mostly read at second hand (Samsonov 1980, Xiao 1996, Nicholas 1998, Frage 2002, and others). Nearly all is of liquid drops, whose works were divided by 0.78, the median ratio of the liquids' measured tensions to the calculated surface energies. Only six pairs on these crystals were scored, too few for a verdict. Changes between Ag, Cu, Co and Ni on TiN were 0.89 J/m² off, against 1.68 for predicting none. The one change of substrate was 2.7 J/m² off, against a single doubtful angle for Co on ZrN, so the least change is supported only for a change of metal. On TiN and TiC, Ag, Cu, Co and Sn came out 0.5 to 1.2 J/m² too high. Pairs that reacted in the laboratory or were disputed were left out, though some are allowed here, such as Co on TiC. The angle was not scored, and the height is unchecked. Those six are all on the rock salt structure. Two that were found later, Cu on Mo₂C and Ag on Ti₂SnC, were missed by 0.1 and 0.2 J/m². The second was calculated to wet fully, so its value is just twice silver's surface energy. The other structures are unchecked, as are films of Sb, Bi and compounds.", "properties": {"work of adhesion": {"bar": "missed, with an error in a change of 1.30 J/m² where at most 0.45 was allowed, on 4 independent changes where 8 were needed", "least_change_taken_as_resolved": "1.5 J/m²"}}}, "known_limit": "The work to part is the strained film's, while the metal's surface energy is the unstrained one. The contact angle, the cap on the work of adhesion and any interface energy therefore mix the two, and may be biased where the strain changes the film's area by over 5%, as it does in this cell. The size of that bias wasn't calculated.", "warnings": ["This face's ending names its highest atoms, or an ionic crystal's highest cation, which needn't make up its whole outer plane."], "work_of_adhesion_J_per_m2": 3.52, "work_to_part_J_per_m2": 3.52, "work_to_part_before_sides_relax_J_per_m2": 4.33, "work_to_part_by_PET_MAD_J_per_m2": 2.79, "given_back_as_sides_relax_J_per_m2": {"film": 0.41, "ceramic": 0.4}, "contact_angle_degrees": 92, "metal_surface_energy_J_per_m2": 3.64, "ceramic_surface_energy_mean_of_both_faces_J_per_m2": 3.29, "first_layer_above_highest_ceramic_atom_angstrom": 2.3, "first_layer_to_nearest_ceramic_atom": {"Os–Ta": {"least_angstrom": 2.61, "mean_angstrom": 2.96, "film_atoms": 12, "film_atoms_near_the_least": 8, "near_means_within_angstrom": 0.35}, "Os–N": {"least_angstrom": 2.08, "mean_angstrom": 3.01, "film_atoms": 12, "film_atoms_near_the_least": 2, "near_means_within_angstrom": 0.35}}, "in_the_top_angstrom_of_a_cell_of_the_bare_face": "3 N and 3 Ta", "area_angstrom2": 70.0, "film_principal_strains": [-0.0491, -0.0497], "angle_as_laid_between_film_shortest_in_plane_bond_and_face_shortest_repeat_degrees": 10.9, "k_mesh": [3, 3, 1], "crystals": ["TaN is indexed in P-62m, with a = 5.189 Å, c = 2.904 Å, as DFT relaxed it. It started from the Crystallography Open Database's entry 2106407, which PET-MAD relaxed first."], "structure_relaxed_by_PET_MAD": {"cell_angstrom": [[5.101, 5.886, 0.0], [-6.792, 5.886, 0.0], [0.0, 0.0, 29.055]], "elements": ["Ta", "Ta", "N", "N", "N", "N", "N", "N", "Ta", "Ta", "Ta", "Ta", "Ta", "Ta", "N", "N", "N", "N", "N", "N", "Ta", "Ta", "Ta", "Ta", "Ta", "Ta", "N", "N", "N", "N", "N", "N", "Ta", "Ta", "Ta", "Ta", "Ta", "Ta", "N", "N", "N", "N", "N", "N", "Ta", "Ta", "Ta", "Ta", "Ta", "Ta", "N", "N", "N", "N", "N", "N", "Ta", "Ta", "Ta", "Ta", "Os", "Os", "Os", "Os", "Os", "Os", "Os", "Os", "Os", "Os", "Os", "Os", "Os", "Os", "Os", "Os", "Os", "Os", "Os", "Os", "Os", "Os", "Os", "Os", "Os", "Os", "Os", "Os", "Os", "Os", "Os", "Os", "Os", "Os", "Os", "Os", "Os", "Os", "Os", "Os", "Os", "Os", "Os", "Os", "Os", "Os", "Os", "Os"], "positions_angstrom": [[-2.614, 10.348, 6.257], [-1.768, 4.462, 6.257], [1.261, 1.68, 6.33], [0.416, 7.566, 6.33], [-1.729, 2.735, 5.5], [-2.574, 8.621, 5.5], [-3.124, 5.948, 6.574], [2.823, 5.948, 6.574], [-1.584, 7.543, 6.729], [-0.738, 1.657, 6.729], [0.792, 5.702, 6.825], [-5.154, 5.702, 6.825], [2.24, 2.652, 7.735], [1.394, 8.538, 7.735], [-1.734, 11.696, 8.11], [-0.888, 5.81, 8.11], [-2.775, 7.854, 8.535], [-1.929, 1.968, 8.535], [1.384, 4.321, 8.486], [-4.562, 4.321, 8.486], [-1.524, 9.669, 8.735], [-0.678, 3.783, 8.735], [3.004, 5.746, 8.731], [-2.943, 5.746, 8.731], [0.846, 0.976, 9.685], [0.0, 6.862, 9.685], [3.68, 4.252, 10.171], [-2.276, 4.241, 10.161], [-4.181, 6.237, 10.437], [1.756, 6.241, 10.44], [-0.018, 2.62, 10.445], [-0.856, 8.499, 10.446], [1.582, 4.081, 10.662], [-4.358, 4.073, 10.664], [-2.974, 8.028, 10.667], [-2.14, 2.146, 10.671], [-2.23, 11.154, 11.734], [-1.421, 5.227, 11.726], [-4.54, 8.485, 12.126], [1.427, 8.508, 12.171], [0.378, 4.535, 12.365], [-0.437, 10.393, 12.36], [-2.356, 6.908, 12.372], [3.553, 6.926, 12.368], [0.123, 2.415, 12.582], [-0.701, 8.292, 12.589], [-4.417, 6.356, 12.58], [1.514, 6.366, 12.593], [-3.63, 9.529, 13.649], [-2.781, 3.662, 13.727], [0.648, 0.754, 13.679], [-0.105, 6.739, 13.926], [-1.864, 8.804, 14.253], [-0.981, 2.899, 14.348], [2.182, 5.276, 14.261], [-3.784, 5.344, 14.352], [0.11, 4.757, 14.537], [-0.812, 10.597, 14.508], [-2.091, 6.682, 14.538], [3.797, 6.578, 14.512], [-4.871, 15.009, 16.998], [-5.74, 17.432, 16.336], [-1.467, 12.079, 16.971], [-2.343, 14.5, 16.338], [-3.196, 16.95, 16.922], [-4.072, 19.414, 17.015], [0.204, 14.012, 16.975], [-0.624, 16.435, 17.024], [-1.477, 18.912, 16.985], [-7.394, 15.485, 17.024], [1.942, 15.992, 16.986], [-4.034, 12.585, 17.022], [-3.727, 14.025, 19.177], [-4.596, 16.471, 19.151], [-7.12, 16.96, 19.16], [-1.193, 13.534, 19.154], [-2.042, 15.961, 19.146], [-2.894, 18.418, 19.109], [-5.446, 18.905, 19.175], [0.521, 15.474, 19.17], [-0.346, 17.936, 19.185], [-6.279, 14.493, 19.174], [-3.735, 20.887, 19.185], [-2.885, 11.569, 19.141], [-4.871, 14.992, 21.399], [-5.719, 17.445, 21.399], [-1.475, 12.049, 21.399], [-2.323, 14.502, 21.399], [-3.171, 16.954, 21.399], [-4.019, 19.407, 21.399], [0.225, 14.011, 21.399], [-0.623, 16.464, 21.399], [-1.471, 18.916, 21.399], [-7.419, 15.483, 21.399], [1.926, 15.973, 21.399], [-4.023, 12.54, 21.399], [-3.739, 14.011, 23.555], [-4.587, 16.464, 23.555], [-7.135, 16.954, 23.555], [-1.191, 13.521, 23.555], [-2.039, 15.973, 23.555], [-2.887, 18.426, 23.555], [-5.435, 18.916, 23.555], [0.509, 15.483, 23.555], [-0.338, 17.935, 23.555], [-6.287, 14.502, 23.555], [-3.734, 20.878, 23.555], [-2.891, 11.559, 23.555]]}, "structure_relaxed_by_DFT": {"cell_angstrom": [[5.101, 5.886, 0.0], [-6.792, 5.886, 0.0], [0.0, 0.0, 29.055]], "elements": ["Ta", "Ta", "N", "N", "N", "N", "N", "N", "Ta", "Ta", "Ta", "Ta", "Ta", "Ta", "N", "N", "N", "N", "N", "N", "Ta", "Ta", "Ta", "Ta", "Ta", "Ta", "N", "N", "N", "N", "N", "N", "Ta", "Ta", "Ta", "Ta", "Ta", "Ta", "N", "N", "N", "N", "N", "N", "Ta", "Ta", "Ta", "Ta", "Ta", "Ta", "N", "N", "N", "N", "N", "N", "Ta", "Ta", "Ta", "Ta", "Os", "Os", "Os", "Os", "Os", "Os", "Os", "Os", "Os", "Os", "Os", "Os", "Os", "Os", "Os", "Os", "Os", "Os", "Os", "Os", "Os", "Os", "Os", "Os", "Os", "Os", "Os", "Os", "Os", "Os", "Os", "Os", "Os", "Os", "Os", "Os", "Os", "Os", "Os", "Os", "Os", "Os", "Os", "Os", "Os", "Os", "Os", "Os"], "positions_angstrom": [[-2.614, 10.348, 6.257], [-1.768, 4.462, 6.257], [1.261, 1.68, 6.33], [0.416, 7.566, 6.33], [-1.729, 2.735, 5.5], [-2.574, 8.621, 5.5], [-3.124, 5.948, 6.574], [2.823, 5.948, 6.574], [-1.584, 7.543, 6.729], [-0.738, 1.657, 6.729], [0.792, 5.702, 6.825], [-5.154, 5.702, 6.825], [2.24, 2.652, 7.735], [1.394, 8.538, 7.735], [-1.734, 11.696, 8.11], [-0.888, 5.81, 8.11], [-2.775, 7.854, 8.535], [-1.929, 1.968, 8.535], [1.384, 4.321, 8.486], [-4.562, 4.321, 8.486], [-1.524, 9.669, 8.735], [-0.678, 3.783, 8.735], [3.004, 5.746, 8.731], [-2.943, 5.746, 8.731], [0.846, 0.976, 9.685], [0.0, 6.862, 9.685], [3.653, 4.221, 10.118], [-2.292, 4.222, 10.125], [-4.178, 6.231, 10.452], [1.769, 6.241, 10.446], [-0.022, 2.622, 10.466], [-0.857, 8.51, 10.46], [1.57, 4.078, 10.659], [-4.364, 4.077, 10.67], [-2.981, 8.01, 10.663], [-2.137, 2.139, 10.676], [-2.247, 11.125, 11.638], [-1.414, 5.224, 11.668], [-4.543, 8.473, 12.11], [1.434, 8.511, 12.179], [0.383, 4.573, 12.348], [-0.457, 10.448, 12.344], [-2.316, 6.909, 12.35], [3.623, 6.915, 12.344], [0.142, 2.423, 12.6], [-0.697, 8.308, 12.583], [-4.41, 6.368, 12.6], [1.538, 6.372, 12.582], [-3.624, 9.532, 13.632], [-2.76, 3.666, 13.768], [0.757, 0.872, 13.812], [-0.067, 6.785, 13.932], [-1.83, 8.834, 14.193], [-0.938, 2.921, 14.379], [2.219, 5.318, 14.188], [-3.775, 5.362, 14.381], [0.147, 4.777, 14.52], [-0.776, 10.63, 14.503], [-2.088, 6.709, 14.515], [3.833, 6.63, 14.505], [-4.872, 14.997, 16.872], [-5.709, 17.452, 16.436], [-1.458, 12.084, 16.908], [-2.328, 14.502, 16.428], [-3.168, 16.962, 16.861], [-4.038, 19.442, 16.942], [0.241, 14.038, 16.878], [-0.597, 16.464, 16.952], [-1.467, 18.925, 16.87], [-7.398, 15.486, 16.953], [1.949, 16.002, 16.844], [-4.038, 12.568, 16.946], [-3.721, 14.032, 19.071], [-4.575, 16.466, 19.069], [-7.119, 16.963, 19.089], [-1.176, 13.538, 19.065], [-2.025, 15.982, 19.081], [-2.889, 18.432, 19.031], [-5.433, 18.919, 19.077], [0.523, 15.478, 19.098], [-0.33, 17.943, 19.112], [-6.268, 14.518, 19.092], [-3.726, 20.897, 19.12], [-2.876, 11.581, 19.07], [-4.861, 15.005, 21.278], [-5.709, 17.458, 21.278], [-1.465, 12.062, 21.278], [-2.313, 14.514, 21.278], [-3.161, 16.967, 21.278], [-4.009, 19.42, 21.278], [0.235, 14.024, 21.278], [-0.613, 16.476, 21.278], [-1.46, 18.929, 21.278], [-7.409, 15.496, 21.278], [1.936, 15.986, 21.278], [-4.013, 12.552, 21.278], [-3.729, 14.024, 23.434], [-4.577, 16.476, 23.434], [-7.125, 16.967, 23.434], [-1.181, 13.534, 23.434], [-2.029, 15.986, 23.434], [-2.877, 18.438, 23.434], [-5.425, 18.929, 23.434], [0.519, 15.496, 23.434], [-0.328, 17.948, 23.434], [-6.277, 14.514, 23.434], [-3.724, 20.891, 23.434], [-2.881, 11.572, 23.434]]}, "run_times": ["search of a film's placings with PET-MAD (108 atoms): 104 s on 16 vCPUs (AMD EPYC).", "r²SCAN+rVV10 relaxation of a slab, 5 runs (48 to 108 atoms): 54 to 608 s each on 16 vCPUs (Intel Xeon)."]}